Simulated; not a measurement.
{"formula": "SrPtGe2Si", "space_group": "I4mm", "property": "band gap", "method": {"name": "HSE06, without phonons or spin–orbit coupling", "program": "dft", "known_error": "In our tests HSE06 closed several narrow gaps, of up to 0.3 eV, and an optical one of 0.75 eV. A zero can also be false where the real crystal has a lower symmetry."}, "structure": {"cell": {"a": 4.457, "c": 9.975}, "sites": [["Sr", "2a", 0, 0, 0], ["Pt", "2a", 0, 0, 0.3632], ["Ge", "4b", 0, 0.5, 0.2435], ["Si", "2a", 0, 0, 0.6008]], "relaxed_in": "r²SCAN", "starting_structure": "a calculated one from the Open Quantum Materials Database"}, "values": {"band_gap_eV": 0.0, "band_gap_with_spin_orbit_eV": null}, "ground_state": {"method": "r²SCAN", "program": "dft", "energy_above_hull_meV_per_atom": 32, "band_gap_eV": 0.0, "band_gap_with_spin_orbit_eV": 0.0, "magnetic_order": "none"}, "notes_on_the_results": {"notes": ["HSE06 with spin–orbit coupling wasn't run, since so plain a metal would have no gap with it either."]}, "run_times": {"this_property": ["HSE06 single point with band energies (5 atoms, 147 k-points, bands at 7 k-points): 15 s on 16 vCPUs (AMD EPYC)."]}}